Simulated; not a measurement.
{"title": "In dissolved in Mo₃Al", "series": ["Guests in Mo₃Al, on the Al site", "Guests in Mo₃Al, on the Mo site", "In in intermetallic compounds, on a host atom's site"], "method": "Plane-wave PAW DFT in our DFT code, in a neutral periodic cell of the ideal crystal, of fixed size, at 0 K, with no zero-point energy or spin–orbit coupling. The learned potential PET-MAD-S 1.6 proposed starting structures, and gives none of the values. r²SCAN relaxed them with quicker settings: a 2×2×2 k-mesh, a smearing of 0.2 eV, coarser grids, larger cores for a host's late metals, and plane waves that fade out around 390 eV. r²SCAN's energies are single points at those structures, on a 5×5×5 mesh (interpolated from a coarser one) with that cutoff at 450 eV and a search for lower electronic and magnetic states, and are extrapolated from a smearing of 0.1 eV to none. PBEsol, RPBE and optB86b-vdW gave single points on the coarse mesh, with spin only where r²SCAN has moments and with those structures stretched to each one's own lattice, and take r²SCAN's correction for the mesh.", "definitions": "A solution energy is that of putting one guest atom in the crystal, and is positive where that costs energy. The guest comes from body-centred tetragonal In. A removed host atom goes to a reservoir at either of two limits. Each is where the host meets that pure element (body-centred cubic Mo; face-centred cubic Al) or, if that comes first, where the other element's vacancies cost nothing. Each method has its own limits, which are named as in r²SCAN. These are outer bounds, which ignore antisites, the host's other compounds and any that the guest would form. A relaxation volume is by how much the defect would swell a free crystal, from the cell's pressure. The strain energy is roughly what that swelling would take off the solution energy, and hasn't been taken off. A route's highest saddle includes the making of any vacancy, and so is its activation energy in equilibrium, along its easiest direction. Routes and sites that aren't listed aren't compared, and may be lower.", "known_errors": "These solution energies haven't been checked against measurements. In compounds, activation energies were on average 51% off the measured ones, and 9 of 10 were too high. That misses our mark for the values. In tests, a final mesh 1.6 times as dense moved 9 solution energies by 0.03 eV on average (0.9% of their size, and 0.06 eV at most). Cells of twice the size moved 15 solution energies by 0.05 eV on average (1.4% of their size, and 0.19 eV at most). VASP in our DFT code's place moved 9 solution energies by 0.01 eV on average (0.3% of their size, and 0.03 eV at most).", "doubts": ["Some of these results are doubtful; see the notes after them."], "host": {"name": "Mo₃Al", "structure": "Cr₃Si type (A15)", "space_group": "Pm-3n (223)", "r²SCAN lattice constants, Å": [4.947, 4.947, 4.947], "r²SCAN bulk modulus, GPa": 235, "supercell": "128 sites, at least 13.99 Å from their images", "formation energy, eV per atom": {"r²SCAN": -0.26, "PBEsol": -0.24, "RPBE": -0.23, "optB86b-vdW": -0.23}, "r²SCAN mean Bader charges, e": {"Mo": -0.39, "Al": 1.18}, "r²SCAN chemical potentials, in eV from the pure elements'": {"Mo-rich": {"Mo": 0.0, "Al": -1.03}, "Al-rich": {"Mo": -0.34, "Al": 0.0}}}, "sites": {"on the Mo site": {"solution energy, eV": {"against pure Mo": {"r²SCAN": 2.32, "PBEsol": 2.35, "RPBE": 2.43, "optB86b-vdW": 2.4}, "Mo-rich": {"r²SCAN": 2.32, "PBEsol": 2.35, "RPBE": 2.43, "optB86b-vdW": 2.4}, "Al-rich": {"r²SCAN": 1.98, "PBEsol": 2.03, "RPBE": 2.12, "optB86b-vdW": 2.09}}, "agreement": "r²SCAN, PBEsol, RPBE and optB86b-vdW put its value against pure Mo from 2.32 to 2.43 eV, a spread of 5% of r²SCAN's value.", "in r²SCAN": {"guest's nearest atoms' distances, Å": {"Mo": [2.62, 2.62, 3.05, 3.06, 3.06, 3.06, 3.06, 3.06, 3.06, 3.06], "Al": [2.8, 2.8, 2.8, 2.8]}, "guest's Bader charge, e": -0.27, "guest's Bader volume, Å³": 17.7, "guest's moment, μB": 0.0, "relaxation volume, Å³": 6.8, "those distances in the perfect crystal, Å": {"Mo": [2.47, 2.47, 3.03, 3.03, 3.03, 3.03, 3.03, 3.03, 3.03, 3.03], "Al": [2.77, 2.77, 2.77, 2.77]}, "guest's distance from the site, Å": 0.0, "largest move of a host atom, Å": 0.14, "strain energy of the fixed cell, eV": 0.02, "atoms around the guest (x y z from it, Å)": "Mo 2.62 0.00 0.00; Mo -2.62 0.00 0.01; Al -1.26 0.00 -2.49; Al 1.26 2.50 0.00; Al 1.26 -2.50 0.00; Al -1.26 0.00 2.50; Mo 1.26 1.24 -2.49; Mo -1.27 2.49 -1.24; Mo 1.26 -1.25 -2.49; Mo -1.27 2.49 1.25; Mo -1.27 -2.49 -1.24; Mo 1.26 1.25 2.49; Mo 1.27 -1.25 2.49; Mo -1.27 -2.49 1.25"}}, "on the Al site": {"solution energy, eV": {"against pure Al": {"r²SCAN": 1.67, "PBEsol": 1.6, "RPBE": 1.82, "optB86b-vdW": 1.66}, "Mo-rich": {"r²SCAN": 0.65, "PBEsol": 0.65, "RPBE": 0.9, "optB86b-vdW": 0.75}, "Al-rich": {"r²SCAN": 1.67, "PBEsol": 1.6, "RPBE": 1.82, "optB86b-vdW": 1.66}}, "agreement": "r²SCAN, PBEsol, RPBE and optB86b-vdW put its value against pure Al from 1.60 to 1.82 eV, a spread of 13% of r²SCAN's value.", "in r²SCAN": {"guest's nearest atoms' distances, Å": {"Mo": [2.82, 2.82, 2.82, 2.82, 2.82, 2.82, 2.82, 2.82, 2.82, 2.82, 2.82, 2.82]}, "guest's Bader charge, e": -0.21, "guest's Bader volume, Å³": 16.1, "guest's moment, μB": 0.0, "relaxation volume, Å³": 5.6, "those distances in the perfect crystal, Å": {"Mo": [2.77, 2.77, 2.77, 2.77, 2.77, 2.77, 2.77, 2.77, 2.77, 2.77, 2.77, 2.77]}, "guest's distance from the site, Å": 0.0, "largest move of a host atom, Å": 0.05, "strain energy of the fixed cell, eV": 0.01, "atoms around the guest (x y z from it, Å)": "Mo -2.52 -1.25 0.00; Mo 0.00 -2.52 1.25; Mo 2.52 1.25 0.00; Mo -1.25 0.00 2.52; Mo 1.25 0.00 -2.52; Mo 0.00 -2.52 -1.25; Mo 2.52 -1.25 0.00; Mo 1.25 0.00 2.52; Mo -2.52 1.25 0.00; Mo 0.00 2.52 1.25; Mo 0.00 2.52 -1.25; Mo -1.25 0.00 -2.52"}}}, "compared": {"Mo-rich": {"lowest of these sites": {"r²SCAN": "Al site", "PBEsol": "Al site", "RPBE": "Al site", "optB86b-vdW": "Al site"}, "each route's highest saddle over the guest on its lowest site, eV": {"by Mo vacancies": {"r²SCAN": 7.53, "PBEsol": 7.51, "RPBE": 6.87, "optB86b-vdW": 7.18}}}, "Al-rich": {"lowest of these sites": {"r²SCAN": "Al site", "PBEsol": "Al site", "RPBE": "Al site", "optB86b-vdW": "Al site"}, "each route's highest saddle over the guest on its lowest site, eV": {"by Mo vacancies": {"r²SCAN": 5.82, "PBEsol": 5.92, "RPBE": 5.33, "optB86b-vdW": 5.66}}}}, "notes_on_the_results": {"doubts": ["The route by Mo vacancies has doubts, which its own record lists."]}, "run_times": ["r²SCAN relaxation of the perfect supercell, in our DFT code (128 atoms): 73 s on 16 vCPUs (AMD EPYC).", "r²SCAN single points at the full cutoff, on the fine mesh with a search for lower electronic states, and on the coarse mesh, in our DFT code, 3 runs (128 atoms): 38 to 63 s each on one H100.", "single points in PBEsol, RPBE, optB86b-vdW, in our DFT code, 3 runs (128 atoms): 11 to 16 s each on one H100.", "relaxations of a reference crystal or molecule in each functional, in our DFT code, 8 runs (1 to 8 atoms): 5 to 21 s each on 8 vCPUs (AMD EPYC).", "a search for single sites' forms with the learned potential PET-MAD-S 1.6, which only proposes structures, 2 runs (128 atoms): 101 to 103 s each on 4 vCPUs (AMD EPYC).", "r²SCAN relaxations of one site, in our DFT code, 2 runs (128 atoms): 146 to 187 s each on 8 vCPUs (AMD EPYC 9755, Intel Xeon 6975P-C)."]}